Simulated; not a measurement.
{"formula": "EuMnI4", "space_group": "P2/m", "property": "electric field gradients and quadrupole couplings", "method": {"name": "r²SCAN+U+rVV10 (U = 1.7 eV on Mn)", "program": "dft", "known_error": "In our tests on 74 crystals, none a known magnet or with a U, 83 quadrupole couplings lay typically 10% from the measured ones, but small ones can be far off, and in four salts with nearly degenerate d orbitals Fe's Mössbauer splittings were mostly 1.6 to 3 times too large."}, "notes": ["The gradients are for atoms at rest. Vzz is the tensor's principal value of largest size. A coupling is the size of eQVzz/h, for the isotope's tabulated quadrupole moment Q (Stone, IAEA, INDC(NDS)-0833, 2021). A site's number counts its element's sites in the structure's order.", "Spin–orbit coupling is left out, which can move the gradients at and beside Eu and I. In our tests it moved some heavy elements' by next to nothing, and Bi's in Bi₂Se₃ by over half.", "We haven't compared a gradient at Eu with measurement, so the known error doesn't cover it.", "The gradients are those of the magnetic state, whose order, uneven filling of the orbitals or slight distortion can give a site a gradient or an asymmetry that the structure's symmetry forbids. Where it makes a site's atoms differ, the largest is given. An NQR line leaves out the hyperfine field of that order, which would split it.", "The remaining notes are on the crystal's structure and ground state.", "r²SCAN can make the volume of a compound of divalent Eu 5% too small.", "r²SCAN puts europium's filled 4f states too high, so the real gap may be much wider than r²SCAN's.", "With spin–orbit coupling a gap in r²SCAN+U+rVV10 is usually too narrow, so it needn't be nearer the real one than the gap without.", "r²SCAN+U+rVV10 can choose the wrong magnetic order, or give one to a crystal that really has none."], "caution": "Some of these results are doubtful; see the notes after them.", "values": {"sites": {"Eu": {"Vzz_1e21_V_per_m2": -4.45, "asymmetry": 0.08, "isotope": "151Eu", "quadrupole_coupling_size_MHz": 97.2, "highest_NQR_line_MHz": 29.1}, "Mn": {"Vzz_1e21_V_per_m2": 0.62, "asymmetry": 0.61, "isotope": "55Mn", "quadrupole_coupling_size_MHz": 4.95, "highest_NQR_line_MHz": 1.4}, "I1": {"Vzz_1e21_V_per_m2": -13.3, "asymmetry": 0.99, "isotope": "127I", "quadrupole_coupling_size_MHz": 221, "highest_NQR_line_MHz": 58.5}, "I2": {"Vzz_1e21_V_per_m2": 12.2, "asymmetry": 0.57, "Vzz_axis": "towards a neighbouring Mn", "isotope": "127I", "quadrupole_coupling_size_MHz": 203, "highest_NQR_line_MHz": 57.7}}}, "structure": {"cell": {"a": 6.918, "b": 4.338, "c": 7.695, "beta": 89.35}, "sites": [["Eu", "1a", 0, 0, 0], ["Mn", "1f", 0, 0.5, 0.5], ["I", "2m", 0.2418, 0, 0.6428], ["I", "2n", 0.2625, 0.5, 0.1917]], "relaxed_in": "r²SCAN+U+rVV10 (U = 1.7 eV on Mn)", "starting_structure": "a calculated one, made by putting other elements into a structure from the Materials Project or the Crystallography Open Database and relaxing it with the learned potential PET-OMat"}, "ground_state": {"method": "r²SCAN+U+rVV10", "program": "dft", "energy_above_hull_meV_per_atom": 33, "magnetic_order": "antiferromagnetic", "kind_of_order_is_decided_in_this_method": false}, "notes_on_the_results": {"notes": ["By Löwdin's projections, I1's p orbital along the axis of Vzz holds 1.83 electrons, and the two across it 1.81 each on average; I2's p orbital along the axis of Vzz holds 1.78 electrons, and the two across it 1.80 each on average. These counts move charge from anions to cations, so they compare only between sites with like neighbours, and to about 0.03 electron. In our tests an imbalance of under 0.2 electron followed the gradient poorly.", "Where the asymmetry is near 1, Vzz's sign and axis say little.", "The remaining notes are on the crystal's structure and ground state.", "The magnetic order is undecided, since the lowest states are too close to rank with confidence."]}, "run_times": {"this_property": ["r²SCAN+U+rVV10 single point with electric field gradients (12 atoms, 98 k-points, spin-polarised): 67 s on 16 vCPUs (Intel Xeon).", "r²SCAN+U+rVV10 single point (12 atoms, 98 k-points, spin-polarised): 94 s on 16 vCPUs (Intel Xeon).", "Together these used 43 vCPU-minutes."]}}